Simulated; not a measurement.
{"formula": "FeNiAl2", "space_group": "P4/mmm", "property": "plasma frequency and Fermi velocity", "method": {"name": "r²SCAN", "program": "The DFT code and BoltzTraP2 26.3.1", "known_error": "In our tests on 28 metals, its plasma frequencies missed the measured ones by 13% in the median and were mostly too high, most of all in the magnets Fe and FeSn, at 1.7 and 2.6 times the measured."}, "notes": ["BoltzTraP2 interpolated the bands from 205 irreducible k-points. The sums over the Fermi surface are at 300 K, without spin–orbit coupling. The plasma frequency is Drude's, unscreened. All electrons are taken to have one mean free path λ, which isn't calculated. Correlations that make electrons heavier are left out.", "These are the figures of the magnetic order that is given, and can change much with that order.", "The remaining notes are on the crystal's structure and ground state.", "r²SCAN puts the magnetic metals Cr, Fe and Co too low in energy beside many of their compounds, so one that has been made can seem unstable, most of all where that element is among its competing phases.", "r²SCAN can give a metal moments that are too large, or that the real one lacks, and can choose the wrong order."], "caution": "The crystal's structure or ground state is in some doubt; see the notes after the results.", "structure": {"cell": {"a": 2.873, "c": 5.7}, "sites": [["Fe", "1a", 0, 0, 0], ["Ni", "1b", 0, 0, 0.5], ["Al", "2h", 0.5, 0.5, 0.2418]], "relaxed_in": "r²SCAN", "starting_structure": "a calculated one from the Open Quantum Materials Database"}, "values": {"plasma_frequency_eV": 3.53, "rms_fermi_velocity_1e5_m_per_s": 3.26, "resistivity_times_mean_free_path_1e-16_ohm_m2": 14.4, "lowest_plasma_frequency_eV": 2.58, "highest_plasma_frequency_eV": 3.92, "resistivity_times_mean_free_path_along_best_axis_1e-16_ohm_m2": 11.5, "resistivity_times_mean_free_path_along_worst_axis_1e-16_ohm_m2": 28.9}, "ground_state": {"method": "r²SCAN", "program": "dft", "energy_above_hull_meV_per_atom": 51, "magnetic_order": "antiferromagnetic", "kind_of_order_is_decided_in_this_method": false}, "notes_on_the_results": {"notes": ["The plasma frequency is 3.92 eV in the ab plane and 2.58 along c, with a root mean square of 3.53. On their own k-mesh, these sums have 0.53 states per eV and atom at the Fermi level.", "The resistivity times λ is 11.5 × 10⁻¹⁶ Ω m² in the ab plane and 28.9 along c, with a harmonic mean of 14.4.", "The remaining notes are on the crystal's structure and ground state.", "Another structure of this formula, one from OQMD in space group P4/mmm too but with its atoms arranged differently, lies 38 meV per atom below the crystal.", "The magnetic order is undecided, since the lowest states are too close to rank with confidence."]}, "run_times": {"this_property": ["r²SCAN single point with band energies, 3 runs (8 atoms, 2,304 k-points, spin-polarised): from 17 s (bands at 90 k-points) to 28 s (bands at 320 k-points) on 16 vCPUs (Intel Xeon), summing to 64 s.", "BoltzTraP2, band interpolation and Boltzmann transport, 2 runs (8 atoms, 14 bands): 10 s (90 irreducible k-points) and 10 s (205 irreducible k-points) on 4 vCPUs (AMD EPYC).", "Together these used 18 vCPU-minutes."]}}